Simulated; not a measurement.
{"material": "amorphous SiO₂/largely crystalline HfO₂ with an oxide layer of 50% Ba and 50% Te", "family": "dipole layers between amorphous silica and largely crystalline hafnia", "design": {"dopant": "Te", "codopant": "Ba", "share": 50}, "added_cations_1e14_per_cm2": {"Ba": 3.63, "Te": 3.63}, "method": "Learned potentials made this structure. NEP89 quenched the two films, and PET-MAD relaxed them, and then, with every mass set to 25 u, melted the middle of the stack at 5000 K, held it at 3200 K for 4.5 ps, cooled it to 1400 K in 9 ps and then to 100 K, and relaxed it. r²SCAN at 500 eV (PAW, Γ point, dipole correction) then relaxed it for up to 12 steps, towards 0.12 eV/Å. Atoms tagged 0 stayed where the potentials put them, and those tagged 2 moved as one body. The undoped stacks' and crystalline oxides' values were calculated beforehand in the DFT code, with the same PAW files. A threshold shift is the vacuum step of a blank, which is the same stack with a layer of HfO₂, less this stack's.", "check_against_measurements": "This method missed its check: for six elements, differences between mean shifts were 0.32 V off, where 0.25 was allowed and predicting no change gives 0.44. That supports a large change's direction, and not its size. The other quantities are unchecked. No measured shift was compared for Ba. No measured shift was compared for Te.", "limits": "There is no silicon channel, gate metal or fixed charge, and the layer was put at the interface by hand. The potentials have no explicit long-range electrostatics. PET-MAD's energies favour large dipoles more than r²SCAN's do, so it probably exaggerates differences between layers. The slab's free faces can set its gap. The melt's height is fixed by an assumed volume for each oxide, which the added thickness mostly repeats.", "note": "This is one small glass. Its step scatters from glass to glass by 0.6 to 1.2 V, depending on the layer, so only the mean of many is a prediction. A state's shares are as the DFT code divides it among the atoms, and another division would give other shares.", "zero_of_the_shifts": "The blank only adds HfO₂ to HfO₂, which should shift nothing, yet its vacuum step lies 0.26 ± 0.05 V from that of the stack with no layer, for an unknown cause. So the zero of these shifts is unsure by about that much, and those from the blank were mostly more negative than the measured ones.", "threshold_shift_of_all_cells_V": {"mean": -1.042, "standard_error": 0.08, "cells": 127, "mean_from_the_stack_with_no_layer": -0.766}, "r2SCAN": {"vacuum_step_hafnia_less_silica_eV": -0.074, "slab_gap_eV": 3.666, "highest_filled_state_shares": {"Si": 0.0, "O": 0.95, "Hf": 0.04, "Te": 0.0, "Ba": 0.0}, "lowest_empty_state_shares": {"Si": 0.01, "O": 0.47, "Hf": 0.07, "Te": 0.42, "Ba": 0.02}, "threshold_shift_V": -1.542, "largest_force_left_eV_per_angstrom": 0.084, "dopants": {"Ba": {"effective_coordination_number": 5.17, "oxygen_bond_angstrom": 2.695, "share_of_its_oxygens_on_Si": 0.41, "share_of_its_oxygens_on_Hf": 0.35}, "Te": {"effective_coordination_number": 3.15, "oxygen_bond_angstrom": 1.898, "share_of_its_oxygens_on_Si": 0.08, "share_of_its_oxygens_on_Hf": 0.62}}, "Si_O_Si_bridges": 47, "oxygens_on_one_Si": 3, "O_O_bonds": 0}, "structure_from_the_learned_potentials": {"cell_angstrom": [10.5, 10.5, 30.0], "elements": "Si O Si O O O O O O Si O O O O Si Si O Si O Si O O O O Si O Si Si O O Si O O Si Si Si O O O Si O Si O O O Si Si Si Si O O O O O O O O O O O Si Si O O Si O O Si O O O O Hf O O O O O O O O O O O Hf Hf Hf O Hf O O O O O Hf Hf O O Hf O Hf O O O Hf O O O O Hf Hf O O Hf O O O O Hf Hf O O Hf Hf O O Hf O O Hf O O O Hf Hf O O O Hf O Hf O Hf O O O O Te Te Ba Te Te O O O O Ba O O O Ba Ba O O", "tags": "11101010110010101110000110000110000010011010110111100110111000100001110011112122211211121222111221212222121122212221211121121112211112211221222211111111111111111111", "positions_angstrom": [[4.892, 9.494, 11.387], [10.063, 1.152, 10.296], [3.351, 9.851, 13.836], [9.895, 1.526, 6.265], [5.964, 2.876, 12.378], [2.95, 8.216, 5.542], [4.181, 8.872, 12.788], [3.954, 6.67, 8.967], [8.513, 2.388, 12.254], [9.612, 1.277, 11.863], [7.539, 0.433, 5.496], [5.524, 9.154, 5.467], [1.112, 7.165, 12.09], [8.316, 4.594, 7.908], [7.814, 9.368, 11.547], [4.426, 3.384, 8.79], [3.284, 2.41, 12.652], [7.208, 4.571, 9.056], [1.92, 1.887, 10.65], [0.412, 2.685, 6.807], [1.203, 8.597, 7.454], [1.874, 0.763, 8.432], [1.94, 2.366, 6.391], [7.25, 5.997, 9.86], [8.173, 6.198, 11.187], [10.326, 4.081, 6.242], [7.068, 9.426, 5.938], [8.041, 10.284, 8.537], [0.317, 2.795, 8.436], [5.633, 8.44, 10.225], [1.972, 1.513, 12.231], [9.375, 7.399, 7.488], [2.1, 6.208, 7.037], [9.219, 7.242, 5.87], [4.06, 9.236, 6.197], [2.875, 1.327, 7.242], [0.422, 1.736, 12.733], [3.12, 4.274, 8.462], [8.546, 5.795, 5.545], [7.377, 3.441, 11.789], [6.425, 9.635, 12.271], [1.636, 7.568, 6.264], [8.185, 7.761, 11.712], [5.764, 4.244, 8.437], [7.47, 3.42, 10.174], [4.629, 2.206, 11.701], [8.265, 1.59, 6.373], [4.3, 8.276, 9.236], [0.511, 6.791, 10.666], [4.44, 3.131, 10.38], [7.766, 10.027, 10.076], [0.289, 7.352, 5.338], [3.415, 0.221, 6.198], [9.705, 5.818, 10.853], [3.435, 9.07, 10.365], [9.588, 9.929, 8.201], [7.624, 5.022, 12.239], [4.717, 0.654, 11.282], [9.038, 10.264, 12.288], [7.849, 1.303, 7.952], [10.303, 8.498, 8.251], [2.657, 5.803, 8.511], [1.59, 5.967, 9.736], [7.112, 9.356, 7.57], [8.732, 4.411, 6.364], [4.313, 8.902, 7.748], [8.168, 8.371, 5.336], [0.886, 1.622, 9.424], [2.194, 0.027, 12.851], [0.017, 8.084, 9.796], [4.19, 2.051, 7.888], [7.878, 3.098, 5.871], [4.36, 9.925, 19.337], [4.201, 4.504, 17.053], [0.838, 5.929, 20.992], [5.13, 7.085, 15.881], [0.795, 4.236, 24.663], [4.272, 3.203, 20.66], [4.296, 4.236, 24.663], [0.796, 9.485, 24.664], [9.548, 1.826, 22.654], [4.276, 0.687, 20.99], [0.798, 3.248, 20.747], [7.796, 9.484, 24.663], [7.734, 9.876, 19.301], [4.315, 4.65, 19.169], [6.043, 7.292, 20.501], [4.297, 9.484, 24.663], [2.577, 7.219, 20.56], [6.047, 9.802, 22.844], [6.045, 1.828, 22.654], [9.547, 9.801, 22.843], [6.086, 8.73, 18.894], [8.051, 4.989, 17.136], [0.788, 4.718, 19.22], [2.546, 8.334, 24.234], [4.293, 7.044, 24.601], [2.552, 5.911, 19.032], [9.547, 3.085, 24.236], [7.813, 3.231, 20.769], [4.297, 5.669, 23.133], [7.798, 4.235, 24.664], [7.799, 7.043, 24.604], [4.298, 1.794, 24.61], [9.55, 7.372, 20.553], [2.546, 4.553, 22.845], [4.317, 8.448, 20.739], [0.574, 4.862, 17.094], [9.547, 4.549, 22.841], [6.047, 3.084, 24.237], [9.547, 8.333, 24.235], [7.869, 0.677, 20.901], [0.796, 7.043, 24.607], [4.298, 0.422, 23.138], [2.541, 7.08, 22.65], [4.294, 5.905, 20.967], [0.797, 1.794, 24.609], [9.7, 0.904, 18.875], [7.784, 4.725, 19.241], [0.828, 9.854, 19.279], [2.548, 1.832, 22.655], [9.521, 3.447, 18.919], [9.566, 2.172, 20.573], [2.546, 3.086, 24.238], [2.561, 0.682, 19.012], [0.861, 8.447, 20.74], [2.528, 2.087, 20.498], [6.048, 4.552, 22.845], [6.047, 7.077, 22.652], [6.05, 2.13, 20.492], [7.755, 8.443, 20.775], [0.745, 0.675, 20.932], [7.761, 5.932, 20.971], [7.798, 0.419, 23.136], [0.796, 5.671, 23.134], [9.531, 8.872, 19.075], [9.624, 6.88, 15.509], [7.797, 1.793, 24.606], [0.798, 0.422, 23.137], [9.575, 5.992, 19.141], [7.799, 5.668, 23.134], [9.55, 7.077, 22.652], [6.046, 8.334, 24.233], [2.548, 9.805, 22.846], [3.992, 9.688, 17.17], [8.078, 10.446, 17.118], [2.481, 3.38, 18.853], [2.622, 8.387, 16.892], [9.55, 5.079, 15.985], [0.061, 8.664, 14.07], [5.268, 5.237, 15.65], [9.008, 1.644, 17.188], [6.103, 3.471, 18.937], [5.997, 0.717, 19.037], [2.538, 8.802, 14.805], [3.994, 5.053, 14.295], [3.507, 6.301, 12.261], [0.036, 1.469, 16.188], [1.118, 9.508, 17.091], [2.58, 8.607, 18.964], [2.647, 2.031, 16.608], [6.105, 9.379, 15.716], [6.006, 5.954, 19.007], [4.215, 0.394, 14.638]]}, "structure_after_r2SCAN": {"cell_angstrom": [10.5, 10.5, 30.0], "elements": "Si O Si O O O O O O Si O O O O Si Si O Si O Si O O O O Si O Si Si O O Si O O Si Si Si O O O Si O Si O O O Si Si Si Si O O O O O O O O O O O Si Si O O Si O O Si O O O O Hf O O O O O O O O O O O Hf Hf Hf O Hf O O O O O Hf Hf O O Hf O Hf O O O Hf O O O O Hf Hf O O Hf O O O O Hf Hf O O Hf Hf O O Hf O O Hf O O O Hf Hf O O O Hf O Hf O Hf O O O O Te Te Ba Te Te O O O O Ba O O O Ba Ba O O", "tags": "11101010110010101110000110000110000010011010110111100110111000100001110011112122211211121222111221212222121122212221211121121112211112211221222211111111111111111111", "positions_angstrom": [[4.984, 9.467, 11.287], [10.103, 1.113, 10.298], [3.307, 9.634, 13.635], [9.895, 1.526, 6.265], [6.047, 2.771, 12.347], [2.95, 8.216, 5.542], [4.311, 8.785, 12.652], [3.954, 6.67, 8.967], [8.598, 2.346, 12.248], [9.687, 1.215, 11.875], [7.539, 0.433, 5.496], [5.524, 9.154, 5.467], [1.03, 7.14, 12.093], [8.316, 4.594, 7.908], [7.896, 9.323, 11.533], [4.426, 3.384, 8.79], [3.361, 2.193, 12.617], [7.211, 4.544, 9.062], [1.947, 1.92, 10.61], [0.412, 2.685, 6.807], [1.203, 8.597, 7.454], [1.874, 0.763, 8.432], [1.94, 2.366, 6.391], [7.226, 5.955, 9.882], [8.196, 6.145, 11.176], [10.326, 4.081, 6.242], [7.068, 9.426, 5.938], [8.041, 10.284, 8.537], [0.317, 2.795, 8.436], [5.698, 8.433, 10.132], [2.028, 1.383, 12.139], [9.375, 7.399, 7.488], [2.1, 6.208, 7.037], [9.219, 7.242, 5.87], [4.06, 9.236, 6.197], [2.875, 1.327, 7.242], [0.515, 1.665, 12.714], [3.12, 4.274, 8.462], [8.546, 5.795, 5.545], [7.446, 3.376, 11.77], [6.502, 9.6, 12.242], [1.636, 7.568, 6.264], [8.202, 7.704, 11.708], [5.764, 4.244, 8.437], [7.508, 3.376, 10.153], [4.702, 2.138, 11.655], [8.265, 1.59, 6.373], [4.326, 8.254, 9.218], [0.494, 6.781, 10.654], [4.474, 3.106, 10.375], [7.809, 10.01, 10.077], [0.289, 7.352, 5.338], [3.415, 0.221, 6.198], [9.704, 5.772, 10.762], [3.49, 9.092, 10.317], [9.588, 9.929, 8.201], [7.686, 4.954, 12.233], [4.857, 0.617, 11.15], [9.102, 10.21, 12.291], [7.849, 1.303, 7.952], [10.303, 8.498, 8.251], [2.657, 5.803, 8.511], [1.582, 5.98, 9.714], [7.112, 9.356, 7.57], [8.732, 4.411, 6.364], [4.313, 8.902, 7.748], [8.168, 8.371, 5.336], [0.893, 1.624, 9.416], [2.197, -0.157, 12.634], [0.0, 8.084, 9.79], [4.19, 2.051, 7.888], [7.878, 3.098, 5.871], [4.627, 9.306, 18.792], [4.482, 4.117, 16.576], [1.097, 5.302, 20.447], [5.191, 6.629, 15.032], [1.067, 3.605, 24.118], [4.557, 2.579, 20.144], [4.568, 3.606, 24.118], [1.068, 8.855, 24.118], [9.82, 1.196, 22.108], [4.575, 0.072, 20.435], [1.067, 2.618, 20.181], [8.068, 8.854, 24.117], [8.008, 9.227, 18.774], [4.607, 4.047, 18.688], [6.316, 6.682, 19.964], [4.569, 8.854, 24.118], [2.83, 6.599, 20.033], [6.319, 9.171, 22.298], [6.317, 1.198, 22.108], [9.819, 9.171, 22.297], [6.359, 8.1, 18.366], [8.346, 4.321, 16.562], [1.064, 4.088, 18.701], [2.817, 7.704, 23.689], [4.565, 6.414, 24.056], [2.803, 5.303, 18.501], [9.819, 2.454, 23.69], [8.09, 2.614, 20.209], [4.569, 5.039, 22.588], [8.07, 3.605, 24.118], [8.071, 6.412, 24.058], [4.57, 1.164, 24.065], [9.815, 6.725, 20.009], [2.818, 3.923, 22.3], [4.571, 7.833, 20.185], [0.886, 4.138, 16.529], [9.819, 3.918, 22.296], [6.319, 2.454, 23.691], [9.819, 7.703, 23.689], [8.127, 0.049, 20.361], [1.068, 6.412, 24.062], [4.57, -0.208, 22.592], [2.813, 6.45, 22.104], [4.573, 5.291, 20.418], [1.069, 1.164, 24.064], [9.859, 0.246, 18.324], [8.054, 4.098, 18.69], [1.078, 9.233, 18.787], [2.82, 1.202, 22.11], [9.795, 2.778, 18.336], [9.827, 1.538, 20.033], [2.818, 2.456, 23.693], [2.822, 0.034, 18.507], [1.118, 7.826, 20.23], [2.817, 1.456, 19.951], [6.32, 3.922, 22.3], [6.319, 6.447, 22.106], [6.327, 1.491, 19.947], [8.026, 7.828, 20.252], [0.984, 0.064, 20.389], [8.05, 5.314, 20.412], [8.07, -0.211, 22.591], [1.068, 5.041, 22.588], [9.792, 8.216, 18.539], [9.98, 6.371, 15.289], [8.068, 1.162, 24.06], [1.07, -0.209, 22.591], [9.86, 5.343, 18.577], [8.071, 5.038, 22.589], [9.822, 6.447, 22.106], [6.318, 7.704, 23.688], [2.82, 9.175, 22.301], [4.246, 8.936, 16.675], [8.374, 9.785, 16.441], [2.794, 2.784, 18.328], [2.815, 7.745, 16.428], [9.858, 4.545, 15.468], [-0.06, 8.651, 14.384], [5.442, 4.773, 15.094], [9.18, 1.03, 16.666], [6.364, 2.848, 18.394], [6.288, 0.09, 18.462], [2.58, 8.391, 14.409], [4.031, 4.397, 13.951], [3.368, 6.327, 12.492], [0.171, 0.856, 15.616], [1.308, 8.864, 16.649], [2.807, 7.97, 18.438], [2.734, 2.059, 15.868], [6.2, 9.031, 15.121], [6.306, 5.344, 18.466], [4.094, 0.162, 14.526]]}, "run_times": ["melt and quench of 2 cells with the learned potential PET-MAD, 64 runs (164 atoms): 2,436 to 5,922 s each on 4 vCPUs (AMD EPYC, Intel Xeon).", "r²SCAN relaxation, 127 runs (164 atoms): 134 to 1,048 s each on 16 vCPUs (AMD EPYC, Intel Xeon).", "HSE06 single point, 4 runs (164 atoms): 400 to 877 s each on 16 vCPUs (AMD EPYC, Intel Xeon)."]}